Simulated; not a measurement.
{"formula": "La2MgAu3Al4", "space_group": "P-4m2", "property": "electric field gradients and quadrupole couplings", "method": {"name": "r²SCAN", "program": "dft", "known_error": "These runs use's own PAW data, which differ from the ground state's."}, "notes": ["The gradients are for atoms at rest. Vzz is the tensor's principal value of largest size. A coupling is the size of eQVzz/h, for the isotope's tabulated quadrupole moment Q (Stone, IAEA, INDC(NDS)-0833, 2021). A site's number counts its element's sites in the structure's order.", "Spin–orbit coupling is left out, which can move the gradients at and beside Au. In our tests it moved some heavy elements' by next to nothing, and Bi's in Bi₂Se₃ by over half.", "At La, Mg, Al1, Al2 and Al3, a coarser mesh of k-points may change the gradient by up to a quarter, or by 0.04 × 10²¹ V/m² where it is small."], "caution": "Some of these results are doubtful; see the notes after them.", "structure": {"cell": {"a": 4.405, "c": 10.966}, "sites": [["La", "2g", 0, 0.5, 0.2561], ["Mg", "1a", 0, 0, 0], ["Au", "1b", 0.5, 0.5, 0], ["Au", "2g", 0, 0.5, 0.6252], ["Al", "1c", 0.5, 0.5, 0.5], ["Al", "1d", 0, 0, 0.5], ["Al", "2g", 0, 0.5, 0.8558]], "relaxed_in": "r²SCAN", "starting_structure": "a calculated one from the Alexandria database"}, "values": {"sites": {"La": {"Vzz_1e21_V_per_m2": 8.17, "asymmetry": 0.15, "isotope": "139La", "quadrupole_coupling_size_MHz": 40.7, "highest_NQR_line_MHz": 8.7}, "Mg": {"Vzz_1e21_V_per_m2": -1.31, "asymmetry": 0.0, "isotope": "25Mg", "quadrupole_coupling_size_MHz": 6.29, "highest_NQR_line_MHz": 1.89}, "Au1": {"Vzz_1e21_V_per_m2": -11.1, "asymmetry": 0.0, "Vzz_axis": "along c", "isotope": "197Au", "quadrupole_coupling_size_MHz": 147, "highest_NQR_line_MHz": 73.5}, "Au2": {"Vzz_1e21_V_per_m2": 5.76, "asymmetry": 0.22, "Vzz_axis": "along c (towards a neighbouring Al)", "isotope": "197Au", "quadrupole_coupling_size_MHz": 76.1, "highest_NQR_line_MHz": 38.4}, "Al1": {"Vzz_1e21_V_per_m2": -0.66, "asymmetry": 0.0, "isotope": "27Al", "quadrupole_coupling_size_MHz": 2.33, "highest_NQR_line_MHz": 0.7}, "Al2": {"Vzz_1e21_V_per_m2": -0.73, "asymmetry": 0.0, "isotope": "27Al", "quadrupole_coupling_size_MHz": 2.59, "highest_NQR_line_MHz": 0.778}, "Al3": {"Vzz_1e21_V_per_m2": -0.34, "asymmetry": 0.35, "isotope": "27Al", "quadrupole_coupling_size_MHz": 1.2, "highest_NQR_line_MHz": 0.352}}}, "ground_state": {"method": "r²SCAN", "program": "dft", "energy_above_hull_meV_per_atom": 20, "magnetic_order": "none"}, "notes_on_the_results": {"notes": ["At Au1, a coarser mesh of k-points changes the gradient by 8%.", "By Löwdin's projections in the DFT code, Au1's d orbitals hold 9.61 electrons, and dxy + dx²−y² − (dxz + dyz)/2 − dz² is +0.03, with z along the axis of Vzz; Au2's d orbitals hold 9.52 electrons, and dxy + dx²−y² − (dxz + dyz)/2 − dz² is 0.00, with z along the axis of Vzz. These counts move charge from anions to cations, so they compare only between sites with like neighbours, and to about 0.03 electron. A positive imbalance makes Vzz more positive, but uneven p orbitals, which aren't counted, often outweigh it.", "The gradient at Au1 and Au2 is less sure than the known error says. Those of linear gold(I) were 11 to 38% too small, and those of square-planar gold(III) up to 1.9 mm/s off, most of all where the measured one is near zero."]}, "run_times": {"this_property": ["r²SCAN single point with electric field gradients (10 atoms, 1,960 k-points): 99 s on 4 vCPUs (Intel Xeon).", "r²SCAN single point with electric field gradients on a coarser k-mesh as a check (10 atoms, 800 k-points): 56 s on 4 vCPUs (Intel Xeon).", "r²SCAN single point (10 atoms, 384 k-points): 24 s on 4 vCPUs (AMD EPYC).", "Together these used 12 vCPU-minutes."]}}